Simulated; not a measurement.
{"formula": "Ag3NSeO3", "space_group": "R3c", "property": "quasiparticle band gap", "method": {"name": "G₀W₀ from r²SCAN with the DFT code's correction for the incomplete basis, without phonons or spin–orbit coupling, but for the values that name the coupling", "program": "The DFT code, with the basis correction from", "known_error": "In our tests on 29 compounds of Ag, G₀W₀ from r²SCAN with the basis correction and the self-energy's diagonal alone missed 16 measured band gaps by 0.2 eV on average (by 7% in the median) and by 0.4 at worst, and was too wide in 4 and too narrow in 12. It lay from 0.27 eV below to 0.70 eV above the 13 measured optical gaps, which excitons can lower, and differed from them by 9% in the median. Spin–orbit coupling was included in those tests."}, "notes": ["For the gap with spin–orbit coupling, each band edge is moved as the coupling moves it in r²SCAN.", "Excitons absorb light below this gap: by some tens of meV in a covalent semiconductor, by up to several tenths of an eV in an oxide, and by 1 to 4 eV where molecular ions or separate groups, such as NO₂⁻ or VO₄³⁻, hold them.", "Coordinates of k are in the reciprocal axes of the conventional cell."], "values": {"band_gap_eV": 2.23, "gap_type": "indirect", "valence_top_at": "zone-boundary point k = (0, 0.5, 1)", "conduction_bottom_at": "Γ", "least_direct_gap_eV": 2.41, "least_direct_gap_at": "Γ", "numerical_error_eV": 0.25, "quasiparticle_weight_at_valence_top": 0.76, "quasiparticle_weight_at_conduction_bottom": 0.79, "gap_between_the_same_states_in_r²SCAN_eV": 0.94, "gap_between_the_same_states_with_bare_exchange_eV": 8.1, "band_gap_with_spin_orbit_eV": 2.22, "least_direct_gap_with_spin_orbit_eV": 2.33}, "structure": {"cell": {"a": 8.462, "c": 11.555}, "sites": [["Ag", "18b", 0.0609, 0.2614, 0], ["N", "6a", 0, 0, 0.068], ["Se", "6a", 0, 0, 0.2174], ["O", "18b", 0.0733, 0.2086, 0.2726]], "relaxed_in": "r²SCAN", "starting_structure": "a measured one from the Crystallography Open Database"}, "ground_state": {"method": "r²SCAN", "program": "dft", "energy_above_hull_meV_per_atom": 327, "band_gap_eV": 0.94, "magnetic_order": "none"}, "notes_on_the_results": {"notes": ["On 64 k-points, with the screening and the empty bands cut off at 100 eV, G₀W₀'s gap is an unconverged 2.04 eV between the final edge states. Extrapolating the mesh, from 32 and 64 points, changes that by −0.01 eV. The DFT code's own correction for the incomplete basis, taken from two further runs on that finer mesh, one without it and one with it and with the program's own choice of bands and screening cutoff, changes it by +0.20 eV. The numerical error is about ±0.25 eV, mostly from the basis. The basis's share of that error isn't measured for this crystal, but is taken as 40% of the correction, and at least 0.25 eV.", "G₀W₀ more than doubles r²SCAN's gap, so it depends more than usual on that start. In our tests on 14 such crystals (with an extrapolated basis), a start from HSE06 gave 0.1 to 1.3 eV more, with a median of 0.45.", "The compact d levels of Ag converge very slowly with the basis in GW, so where they form a band edge, the gap rests on the DFT code's correction for that basis, and may be off by a few tenths of an eV.", "Spin–orbit coupling changes r²SCAN's gap by under 0.02 eV.", "As is usual, this G₀W₀ takes only the self-energy's diagonal, and linearises the quasiparticle equation. The weights Z are from the runs without the basis correction.", "The DFT code gives the quasiparticle levels and their correction for the basis, and our own scripts extrapolate them in k-points and interpolate them onto a denser mesh of k-points."]}, "run_times": {"this_property": ["G₀W₀@r²SCAN quasiparticle energies with their ground state, 2 runs (16 atoms, 638 bands, 100 eV screening cutoff): 27 s (32 k-points) and 46 s (4×4×4 k-mesh) on 16 vCPUs (AMD EPYC).", "r²SCAN single point with band energies, 2 runs (16 atoms, 108 k-points): 17 s (bands at 1 k-point) and 18 s (bands at 9 k-points) on 4 vCPUs (AMD EPYC).", "G₀W₀@r²SCAN quasiparticle energies without the basis correction, with their ground state (16 atoms, 4×4×4 k-mesh, 638 bands, 100 eV screening cutoff): 8.3 min on 4 vCPUs (Intel Xeon).", "G₀W₀@r²SCAN quasiparticle energies with the basis correction, with their ground state (16 atoms, 4×4×4 k-mesh, 427 bands, 100 eV screening cutoff): 7.8 min on 4 vCPUs (Intel Xeon).", "r²SCAN+SOC single point with band energies (16 atoms, 80 k-points, with a search for the band edges over many further k-points): 29 s on 16 vCPUs (AMD EPYC).", "Together these used 94 vCPU-minutes."]}}